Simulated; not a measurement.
{"property": "hyperfine couplings of a paramagnetic defect, as ESR and ENDOR would see them", "host": "monoclinic ZrO₂", "formula": "ZrO2", "defect": "F on a site of O next to an interstitial F", "symbol": "F_O–F_i", "charge": 1, "spin_S": "1/2", "lies_on": "site 2 of O's 2 kinds (3 Zr at a mean 2.09 Å in the crystal)", "method": "Every coupling is calculated by DFT, and not measured, in the plane-wave PAW program VASP 6.6.1 (a patched build), with the tensors as in Szász, Hornos, Marsman and Gali (Phys. Rev. B 88, 075202). Each is under its method's name: the screened hybrid HSE06; DD-PBE0, an unscreened hybrid with a share of 1/ε∞ = 0.206 of exact exchange (with ε∞ from r²SCAN in our DFT code); the meta-GGA r²SCAN; or the GGA PBEsol. With less exact exchange a trapped carrier tends to spread further. The cell has 144 sites, on r²SCAN's lattice from our DFT code, with the Γ point alone, a cutoff of 400 eV and the PAW files F, O and Zr_sv_GW. The starting structure and the spin came from an earlier search over sites, shapes and spins, in r²SCAN and HSE06 in our DFT code. HSE06 relaxed it at that spin, aiming at forces under 0.05 eV/Å. Each method was then made self-consistent at that one structure and spin, from HSE06's orbitals. The contact term includes VASP's perturbative term for the core's polarisation at F and O, which VASP finds with a GGA's potential in every method. It leaves out the frozen core's polarisation at Zr. The calculation is scalar-relativistic, with no spin–orbit coupling, and so has no g shift and no orbital term. It has no vibrations either. Nuclear spins, moments and abundances are from EasySpin's table, after Stone (IAEA INDC(NDS)-0658 and 0650).", "lab_check": "For nuclei other than transition-metal guests' own, the method passed its check against 73 measured couplings of 45 centres: HSE06's median error in a coupling's size was 7%, with 65 within 30%. DD-PBE0's was 7%, r²SCAN's 10% and PBEsol's 19%. HSE06's median error in 16 measured quadrupole couplings' sizes was 8%, and 58 of 71 centres had the point group of their source's model. Signs weren't checked, and many of the measured values were read from abstracts or from others' tables. Another 8 measured centres have no finished calculation.", "known_error": "In tests in HSE06 on a few centres, the largest coupling of the atom with the most spin changed by up to 7% in a cell twice as large (5 centres, in SiC, AlN, Si₃N₄ and HfO₂), by up to 3% with a higher cutoff and finer grids (9 centres), and by under 1% when relaxed further (10). In the first two of those tests, weaker couplings changed by up to 11% and 6%. All of those were at the Γ point. For five more centres in smaller cells of InGaZnO₄, In₂O₃ and ZnO, three of them at a mean-value point, the higher cutoff and finer grids changed none by over 4%. In narrower gaps the spin reaches further, and the errors are larger: for Se⁺ in Si, in PBEsol, 512 sites on a mesh changed the nearest Si's coupling by about 20%, and a weaker one by over a factor of two. Each PAW file was tested on a few small radicals or free ions, against all-electron X2C in PySCF in the same functional, with the coupling's operator by our own code. Each isotope below has VASP's error in a for the worst test with s-like spin, and for the worst with pure p or d spin, whose a comes from polarisation alone, where there was such a test. Those errors are percentages of the all-electron HSE06 value, and a positive one lies on the side away from zero. With p or d spin, much of r²SCAN's and PBEsol's difference from HSE06 in a is this error in the core's treatment, so b and the atoms' spins compare the functionals more fairly. The field gradients weren't tested in that way. Quadrupole couplings of B, Zn, Ga, Ge and In may be somewhat off. Searching 61 defects again, with three times the random moves, found a lower state at 7 of their 183 stable charges (4%).", "definitions": "Couplings are for H = S·A·I, with the state's whole spin S, and include the sign of the isotope's magnetic moment. The isotropic part a is the contact term. The axial part b is half of the dipolar principal value of largest size, so an axial tensor has a + 2b along its axis and a − b across it. At g = 2, 28.0 MHz splits a line by 1 mT. Vzz is the electric field gradient's principal value of largest size, and η is |Vxx − Vyy|/|Vzz|. In the methods other than HSE06, b and Vzz are from the principal values whose axes lie nearest to HSE06's. An atom's spin is the net spin, in electrons, of all the space that is nearer to it than to any other atom, so a vacancy's is shared among its neighbours. The parts by angular momentum are those within its PAW sphere, which misses much of a diffuse orbital and can take in some of a neighbour's. Places are in Å from the defect's middle. They and the axes are in the Cartesian frame of the primitive cell below. A small v is a vacancy.", "notes": ["A small a of Zr is rough, and wasn't used in finding the point group. The couplings were calculated with VASP's fine grid doubled. "], "structure_in_HSE06": {"in_words": "One F lies between the sites, with 5 O at 2.09 to 2.67 Å, 3 Zr at 2.18 to 2.63 Å and 1 F at 2.24 Å. One F lies 0.64 Å from a 3-fold site of O, with 3 Zr at 2.23 to 2.25 Å, 1 F at 2.24 Å and 5 O at 2.44 to 2.64 Å. Those two atoms are 2.24 Å apart.", "atoms_as_element_x_y_z_spin": ["F 0.35 0.39 -0.99 0.13", "F -0.35 -0.39 0.99 0.00", "O 0.55 -1.20 -2.32 0.78", "Zr 1.58 0.74 -2.75 -0.01", "Zr -1.81 1.15 0.31 0.00", "Zr 0.72 0.70 2.64 0.00", "Zr 1.18 -1.58 -0.15 -0.01", "O -0.53 -0.74 3.40 0.00", "O 2.74 -0.41 -1.09 0.00", "O 2.14 -0.43 1.52 0.00", "O -0.97 1.77 2.17 0.00", "O -0.63 2.67 -0.37 0.01", "O -0.14 1.83 -3.07 0.00", "O -0.58 -2.58 -0.45 0.00", "O -2.92 -0.43 1.58 0.00", "O 2.29 2.20 -1.32 0.00", "O -2.43 -0.39 -1.06 0.00"]}, "spin_on_all_atoms_by_element": {"HSE06": {"F": 0.13, "O": 0.91, "Zr": -0.03}, "DD-PBE0": {"F": 0.13, "O": 0.9, "Zr": -0.03}, "r²SCAN": {"F": 0.14, "O": 0.9, "Zr": -0.03}, "PBEsol": {"F": 0.16, "O": 0.87, "Zr": -0.03}}, "isotopes": {"¹⁹F": {"I": "1/2", "γ/2π_MHz/T": 40.078, "natural_abundance_percent": 100.0, "tests_on_radicals": {"with s-like spin": {"all_electron_a_in_HSE06_MHz": 999, "VASP's_error_percent": {"HSE06": -1, "r²SCAN": 7, "PBEsol": 0}}, "with pure p spin": {"all_electron_a_in_HSE06_MHz": 153, "VASP's_error_percent": {"HSE06": 32, "r²SCAN": 205, "PBEsol": 59}}, "VASP's_error_in_b_in_HSE06_percent": 1}}, "¹⁷O": {"I": "5/2", "γ/2π_MHz/T": -5.774, "Q_barn": -0.0256, "natural_abundance_percent": 0.038, "tests_on_radicals": {"with s-like spin": {"all_electron_a_in_HSE06_MHz": -275, "VASP's_error_percent": {"HSE06": 3, "r²SCAN": 15, "PBEsol": 6}}, "with pure p spin": {"all_electron_a_in_HSE06_MHz": -58.8, "VASP's_error_percent": {"HSE06": 5, "r²SCAN": 69, "PBEsol": 19}}, "VASP's_error_in_b_in_HSE06_percent": 2}}, "⁹¹Zr": {"I": "5/2", "γ/2π_MHz/T": -3.975, "Q_barn": -0.176, "natural_abundance_percent": 11.22, "tests_on_radicals": {"with pure d spin": {"all_electron_a_in_HSE06_MHz": 241, "VASP's_error_percent": {"HSE06": 16, "r²SCAN": 58}}, "with s-like spin": {"all_electron_a_in_HSE06_MHz": -255, "VASP's_error_percent": {"HSE06": -12, "r²SCAN": -9, "PBEsol": -10}}, "VASP's_error_in_b_in_HSE06_percent": 0}}}, "about_the_shells": "No symmetry was imposed on the runs. The approximate point group has those of the crystal's operations that keep the nearby atoms within 0.07 Å (0.2 Å in a flexible network, if its bonds match), and the main spins and their couplings within 15%, in HSE06 or on a mesh if one was run. Spins and tensors are averaged over it, since the supercell and its k-point often have less symmetry than the defect. Where they split like nuclei by more than that, the group found is too low. A shell is the nuclei of one element that lie about as far from the defect's middle and whose principal values match within about 5% of the largest, by symmetry or by chance. Its values are their mean, and its place, neighbours and axis are those of one of them. Only the defect's own atoms, those with the most spin and the most strongly coupled are given, and none that lies nearly as close to the defect's image in the next cell. The values are for one frozen structure, whose spin can be gathered on fewer atoms than ESR finds. A real centre that hops or tunnels between like distortions shows their average, and one on another of the host's sites may differ.", "approximate_point_group": "C1", "shells": [{"nucleus": "¹⁹F", "count": 1, "role": "the defect's own", "place_Å": "0.35 0.39 -0.99", "from_the_nearest_atom_with_the_most_spin_Å": 2.09, "neighbours": "1 O at 2.09 Å, 3 Zr at 2.18 to 2.63 Å and 1 F at 2.24 Å", "spin_on_each_atom": {"HSE06": 0.126, "DD-PBE0": 0.131, "r²SCAN": 0.137, "PBEsol": 0.155}, "spin_in_its_sphere_in_HSE06": {"s": 0.003, "p": 0.123}, "isotropic_a_MHz": {"HSE06": 275, "DD-PBE0": 256, "r²SCAN": 291, "PBEsol": 157}, "core's_part_of_a_in_HSE06_MHz": -184, "axial_b_MHz": {"HSE06": 258, "DD-PBE0": 265, "r²SCAN": 274, "PBEsol": 293}, "principal_values_in_HSE06_MHz": [791, 18.4, 16.0], "axis_of_b_in_HSE06": "0.02 0.78 0.63"}, {"nucleus": "¹⁹F", "count": 1, "role": "the defect's own", "place_Å": "-0.35 -0.39 0.99", "from_the_nearest_atom_with_the_most_spin_Å": 3.53, "neighbours": "3 Zr at 2.23 to 2.25 Å, 1 F at 2.24 Å and 3 O at 2.44 to 2.54 Å", "spin_on_each_atom": {"HSE06": 0.0, "DD-PBE0": 0.001, "r²SCAN": 0.001, "PBEsol": 0.002}, "spin_in_its_sphere_in_HSE06": {"p": 0.001}, "isotropic_a_MHz": {"HSE06": -2.08, "DD-PBE0": -2.1, "r²SCAN": -1.99, "PBEsol": -3.16}, "core's_part_of_a_in_HSE06_MHz": -1.07, "axial_b_MHz": {"HSE06": 1.95, "DD-PBE0": 2.13, "r²SCAN": 2.58, "PBEsol": 3.65}, "principal_values_in_HSE06_MHz": [-5.88, -2.16, 1.82]}, {"nucleus": "¹⁷O", "count": 1, "role": "the one with the most spin in HSE06", "place_Å": "0.55 -1.20 -2.32", "neighbours": "1 F at 2.09 Å and 3 Zr at 2.16 to 2.29 Å", "spin_on_each_atom": {"HSE06": 0.785, "DD-PBE0": 0.766, "r²SCAN": 0.729, "PBEsol": 0.625}, "spin_in_its_sphere_in_HSE06": {"s": 0.012, "p": 0.656}, "isotropic_a_MHz": {"HSE06": -49.6, "DD-PBE0": -45.1, "r²SCAN": -93.8, "PBEsol": -28.8}, "core's_part_of_a_in_HSE06_MHz": 105, "axial_b_MHz": {"HSE06": -122, "DD-PBE0": -120, "r²SCAN": -115, "PBEsol": -96.5}, "principal_values_in_HSE06_MHz": [-294, 72.8, 72.4], "axis_of_b_in_HSE06": "-0.25 0.78 0.57", "quadrupole_coupling_eQVzz/h_MHz": {"HSE06": -12.6, "DD-PBE0": -12.3, "r²SCAN": -11.5, "PBEsol": -9.1}, "η_in_HSE06": 0.14}, {"nucleus": "¹⁷O", "count": 1, "place_Å": "-0.17 -3.44 -3.02", "from_the_nearest_atom_with_the_most_spin_Å": 2.45, "neighbours": "3 Zr at 2.06 to 2.16 Å", "spin_on_each_atom": {"HSE06": 0.095, "DD-PBE0": 0.103, "r²SCAN": 0.12, "PBEsol": 0.15}, "spin_in_its_sphere_in_HSE06": {"s": 0.003, "p": 0.085}, "isotropic_a_MHz": {"HSE06": -21.5, "DD-PBE0": -20.6, "r²SCAN": -26.9, "PBEsol": -16.1}, "core's_part_of_a_in_HSE06_MHz": 13.9, "axial_b_MHz": {"HSE06": -16.5, "DD-PBE0": -17.6, "r²SCAN": -20.0, "PBEsol": -23.5}, "principal_values_in_HSE06_MHz": [-54.4, -5.23, -4.79], "axis_of_b_in_HSE06": "0.47 0.88 0.03", "quadrupole_coupling_eQVzz/h_MHz": {"HSE06": -1.25, "DD-PBE0": -1.37, "r²SCAN": -1.62, "PBEsol": -2.11}, "η_in_HSE06": 0.67}, {"nucleus": "⁹¹Zr", "count": 1, "place_Å": "-1.46 -1.99 -2.33", "from_the_nearest_atom_with_the_most_spin_Å": 2.16, "neighbours": "7 O at 2.06 to 2.27 Å", "spin_on_each_atom": {"HSE06": -0.015, "DD-PBE0": -0.015, "r²SCAN": -0.016, "PBEsol": -0.013}, "spin_in_its_sphere_in_HSE06": {"s": -0.002, "p": -0.001, "d": -0.012}, "isotropic_a_MHz": {"HSE06": 10.8, "DD-PBE0": 9.26, "r²SCAN": 9.8, "PBEsol": 8.22}, "axial_b_MHz": {"HSE06": -0.54, "DD-PBE0": -0.53, "r²SCAN": -0.55, "PBEsol": -0.42}, "principal_values_in_HSE06_MHz": [11.8, 10.8, 9.67], "quadrupole_coupling_eQVzz/h_MHz": {"HSE06": 18.1, "DD-PBE0": 17.8, "r²SCAN": 16.9, "PBEsol": 15.7}, "η_in_HSE06": 0.5}, {"nucleus": "⁹¹Zr", "count": 1, "place_Å": "1.18 -1.58 -0.15", "from_the_nearest_atom_with_the_most_spin_Å": 2.29, "neighbours": "6 O at 2.05 to 2.29 Å and 2 F at 2.25 to 2.30 Å", "spin_on_each_atom": {"HSE06": -0.008, "DD-PBE0": -0.008, "r²SCAN": -0.008, "PBEsol": -0.007}, "spin_in_its_sphere_in_HSE06": {"s": -0.001, "d": -0.006}, "isotropic_a_MHz": {"HSE06": 6.67, "DD-PBE0": 6.04, "r²SCAN": 5.71, "PBEsol": 6.02}, "axial_b_MHz": {"HSE06": 0.34, "DD-PBE0": 0.35, "r²SCAN": 0.37, "PBEsol": 0.39}, "principal_values_in_HSE06_MHz": [7.35, 6.53, 6.13], "axis_of_b_in_HSE06": "-0.44 0.89 -0.09", "quadrupole_coupling_eQVzz/h_MHz": {"HSE06": 33.7, "DD-PBE0": 33.4, "r²SCAN": 31.8, "PBEsol": 31.4}, "η_in_HSE06": 0.67}, {"nucleus": "⁹¹Zr", "count": 1, "place_Å": "1.58 0.74 -2.75", "from_the_nearest_atom_with_the_most_spin_Å": 2.24, "neighbours": "7 O at 2.06 to 2.32 Å and 1 F at 2.18 Å", "spin_on_each_atom": {"HSE06": -0.005, "DD-PBE0": -0.005, "r²SCAN": -0.005, "PBEsol": -0.004}, "spin_in_its_sphere_in_HSE06": {"s": -0.001, "d": -0.005}, "isotropic_a_MHz": {"HSE06": 3.04, "DD-PBE0": 2.67, "r²SCAN": 2.36, "PBEsol": 2.12}, "axial_b_MHz": {"HSE06": -1.27, "DD-PBE0": -1.31, "r²SCAN": -1.37, "PBEsol": -1.57}, "principal_values_in_HSE06_MHz": [4.6, 4.0, 0.5], "axis_of_b_in_HSE06": "0.54 0.84 0.02", "quadrupole_coupling_eQVzz/h_MHz": {"HSE06": -26.8, "DD-PBE0": -26.4, "r²SCAN": -24.7, "PBEsol": -23.2}, "η_in_HSE06": 0.8}, {"nucleus": "⁹¹Zr", "count": 1, "place_Å": "1.57 -4.56 -2.73", "from_the_nearest_atom_with_the_most_spin_Å": 3.53, "neighbours": "7 O at 2.05 to 2.27 Å", "spin_on_each_atom": {"HSE06": -0.001, "DD-PBE0": -0.001, "r²SCAN": -0.001, "PBEsol": -0.001}, "spin_in_its_sphere_in_HSE06": {"d": -0.001}, "isotropic_a_MHz": {"HSE06": 1.6, "DD-PBE0": 1.6, "r²SCAN": 1.82, "PBEsol": 2.15}, "axial_b_MHz": {"HSE06": -0.11, "DD-PBE0": -0.11, "r²SCAN": -0.1, "PBEsol": -0.07}, "principal_values_in_HSE06_MHz": [1.74, 1.68, 1.37], "axis_of_b_in_HSE06": "0.04 1.00 0.00", "quadrupole_coupling_eQVzz/h_MHz": {"HSE06": -19.7, "DD-PBE0": -19.6, "r²SCAN": -19.6, "PBEsol": -19.3}, "η_in_HSE06": 0.19}], "agreement_between_methods": {"about": "Each is against HSE06. The overlap is 1 − Σ|s − s′|/Σ(|s| + |s′|) over all atoms, and is 1 where their spins are the same. The counts and the mean are over the shells above that have a principal value of 5 MHz or more in HSE06, and the mean is of the changes' sizes, in the principal value whose axis lies nearest to that of HSE06's largest. DD-PBE0 has nearly HSE06's share of exact exchange in this host, so their agreement is little test.", "DD-PBE0": {"overlap_of_the_atoms'_spins": 0.98, "shells_with_the_same_sign_of_a": "6 of 6", "same_strongest_shell": true, "mean_change_in_the_largest_principal_value_percent": 5}, "r²SCAN": {"overlap_of_the_atoms'_spins": 0.95, "shells_with_the_same_sign_of_a": "6 of 6", "same_strongest_shell": true, "mean_change_in_the_largest_principal_value_percent": 11}, "PBEsol": {"overlap_of_the_atoms'_spins": 0.85, "shells_with_the_same_sign_of_a": "6 of 6", "same_strongest_shell": true, "mean_change_in_the_largest_principal_value_percent": 21}}, "host_crystal": {"space_group": "P2_1/c", "primitive_cell_Å": ["5.1534 0.0000 -0.0098", "0.0000 5.2249 0.0000", "-0.8617 0.0000 5.2606"], "supercell_matrix": [[-1, -2, -1], [1, -2, 1], [-2, 1, 1]], "nearest_image_Å": 12.5}, "run_times": ["a rough start in PBEsol or PBEsol+U, an HSE06 relaxation, and the couplings in HSE06 and then in the three other methods, in VASP (145 atoms): 9,802 s on 16 vCPUs (Intel Xeon)."]}